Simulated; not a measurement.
{"what": "Modifying a surface, as before an etch: O replaced by 2 F, on a rearranged form of bare anatase TiO₂(001)", "coverage": "1 exchange in the cell, which is 0.8 per nm², or 1/9 for each (1×1) cell of the unreconstructed face", "series": "The coverage changes, through 1, 2, 4, 7, 9 and 14 in the cell.", "method": "Plane-wave PAW DFT in our DFT code, with a smooth cutoff centred on 570 eV, a Γ-centred 2×2 mesh, a dipole correction, and Gaussian smearing of 0.02 eV, extrapolated to zero. Slabs and gases were relaxed in r²SCAN+rVV10. RPBE, rev-vdW-DF2 and HSE06 are single points on the r²SCAN+rVV10 structures and lattice, and of those only rev-vdW-DF2 has dispersion. The cell keeps the untreated lattice, so a modified layer can be strained. Energies have no zero-point, thermal or spin–orbit terms, and none is a barrier. Each slab's energy had a search for lower electronic states, spin-polarised ones included (a lighter one in HSE06). Each gas is the lowest of a few shapes, in each functional's own lowest spin, which needn't be the measured ground state.", "starting_surface": "Ti₃₆O₇₂, over 128.3 Å². The slab was cut from the bulk crystal, with 4 trilayers, of which the lowest 2 are held. Its back is bare and relaxed. This slab is the plain cut, which leaves out any reconstruction of the real clean face. An adsorbate can open its strained Ti–O–Ti bridges. All that, and any count in its name, describes the surface as it was first made. A further search with nothing added, on learned potentials and then in DFT, found a rearranged form, which is the start here. Its energy against the first, in eV a cell, is -0.79 in r²SCAN+rVV10, -2.06 in RPBE and -0.95 in rev-vdW-DF2. Back bonds broken: 8 Ti–O. New ones: 3 Ti–O. Atoms other than H, N, O, S and halogens that lie over 1.2 Å from the first places that they best match: 2 Ti (up to 2.6 Å). Its top, from which heights count, lies 1.7 Å above the first form's. A real surface needn't have this form.", "search": "Basin hopping with short anneals, on the learned potentials PET-MAD-XS and PET-MAD-S (1.6), which have no spin, tried 5,210 structures, with the added atoms on the surface, in its bonds and beneath it. The lowest from a search that began on the surface as it was first made was a start and a candidate too. The lowest structures at a neighbouring coverage (after a further search) and with other added elements were also tried here, first on a learned potential. The surface's own atoms could move, but none was added or lost beyond the exchange, which fixes only the net composition. A structure didn't count if a molecule had come off, if two like added atoms had bonded, if one lay among the held atoms, or if it stood over 6 Å above the starting top. DFT calculated 8 of them and relaxed 4, with PET-MAD-S choosing the optimiser's steps. The lowest in this cell needn't be the real surface's form, nor one that it can reach.", "known_errors": "This surface's values haven't been checked against measurements. On elemental metals, r²SCAN+rVV10 overbound 14 measured adatoms by a mean 12% of their bonds (0.41 eV), and RPBE erred by 5%. Against nine measured enthalpies of reactions among main-group gases, the bare electronic energies were off by a mean 2% (0.16 eV) in r²SCAN+rVV10, 8% in RPBE, 5% in rev-vdW-DF2 and 2% in HSE06. Against four of tungsten's fluorides, which also lack spin–orbit coupling, r²SCAN+rVV10 overbound by a mean 7% (0.9 eV). Removal energies haven't been checked against measurements, and aren't etch rates. They can jump by several eV between coverages, with how well the hole heals. Of about 1,600 whose remaining atoms another calculation also reached, a fifth were over 10% lower with the rest in its lowest known form. RPBE's removal energies can be far below the others'. In one test each on Si, TiN and HfO₂, relaxing the slabs in RPBE at its own volume raised them by 1, 5 and 19% (up to 0.65 eV), which closed under a fifth of that difference. A second search, twice as hard and from another seed, ended over 0.05 eV a cell above or below the first in 3 of 78 plain overlayers, and in 33 of 76 rebuilt layers. Those 33 differed by a median 3% of the mean reaction energy (0.04 eV), and four by over 10%. On the same structures and one k-point, VASP differed from our DFT code by a mean 0.7% in both 173 reaction energies (0.01 eV) and 100 removal energies (0.03 eV).", "lowest_structure_in_r²SCAN+rVV10": "The added atoms lie on the surface, and break none of its back bonds.", "reaction_energies_eV (negative is downhill)": [{"reaction": "O(surface) + 2 HF(g) → 2 F(surface) + H₂O(g)", "mean_from_the_starting_surface": {"r²SCAN+rVV10": -3.3, "RPBE": -2.81, "rev-vdW-DF2": -2.99, "HSE06": -3.31}, "methods_on_its_sign": "they agree"}, {"reaction": "O(surface) + F₂(g) → 2 F(surface) + 1/2 O₂(g)", "mean_from_the_starting_surface": {"r²SCAN+rVV10": -6.44, "RPBE": -5.85, "rev-vdW-DF2": -5.98, "HSE06": -6.51}, "methods_on_its_sign": "they agree"}], "the_modified_layer": {"about": "All in r²SCAN+rVV10, as means over each group. For the surface's own atoms, two numbers are the values before and after the modification. Bonds are judged by distance. A back bond joins two of the starting surface's atoms, other than H and terminal groups, and counts as broken once it's 25% longer or another atom has gone into it. ICOHP (more negative for a stronger covalent bond, and not a bond energy) and the bond order ICOBI come from our DFT code's own, still provisional projection, and compare only between bonds of the same elements. Bader's charges are left out where their basins are in doubt. Löwdin's depend on the projection, and show only trends.", "added_atoms": [{"atoms": "2 F, bonded to 1 Ti", "height_over_those_Å": 1.46, "Bader_charge_e": -0.62, "Löwdin_charge_e": -0.4, "F–Ti": {"length_Å": 1.758, "ICOHP_eV": -6.25, "ICOBI": 0.91}}], "lowest_and_highest_added_atom_over_the_starting_top_Å": [-0.75, -0.28], "mean_distance_to_the_nearest_like_added_atom_Å": {"F": 2.68}, "the_surface's_atoms": [{"atoms": "2 Ti, bonded to 1 F of the added atoms", "rise_Å": 0.04, "Bader_charge_e": [2.27, 2.33], "change_of_Löwdin_charge_e": 0.04, "back_bonds_an_atom": {"before": 4.5, "kept": 3.5, "lost_in_the_exchange": 1.0}, "kept_back_bonds": {"to": "O", "length_Å": [1.907, 1.873], "ICOHP_eV": [-5.0, -5.23], "ICOBI": [0.812, 0.813]}}], "broken_back_bonds_in_the_cell": 0}, "levels_eV": {"about": "The edges are the highest filled and lowest empty levels on the mesh, from the vacuum over the top face. The whole slab's are often states of its untreated back, so the upper half's take only levels with a third or more of their weight above about the starting slab's middle, and can jump by 1 eV or more as a level crosses that share. They are a thin slab's, which may be surface states, and aren't the bulk's ionisation energy or electron affinity.", "edges": {"r²SCAN+rVV10": {"before": {"whole_slab": [-7.1, -4.71], "upper_half": [-7.31, -4.43]}, "after": {"whole_slab": [-7.68, -5.29], "upper_half": [-8.16, -5.0]}}, "HSE06": {"before": {"whole_slab": [-7.83, -4.29], "upper_half": [-8.03, -4.0]}, "after": {"whole_slab": [-8.44, -4.92], "upper_half": [-8.92, -4.92]}}}, "rise_of_the_vacuum_level_over_the_held_atoms'_potential": {"r²SCAN+rVV10": 0.58, "RPBE": 0.55, "rev-vdW-DF2": 0.53, "HSE06": 0.62}}, "other_structures": {"others_that_r²SCAN+rVV10_relaxed_to_within_0.01_to_0.2_eV_a_cell": 0, "some_with_other_sites_or_bonds (which needn't be the next lowest)": [{"r²SCAN+rVV10_energy_above_this_one_eV_a_cell": 0.6, "added_atoms": "1 F bonded to 1 Ti; 1 F bonded to 2 Ti. Broken bonds of the surface's own: 1. New ones: 5."}, {"r²SCAN+rVV10_energy_above_this_one_eV_a_cell": 0.73, "added_atoms": "2 F bonded to 1 Ti. Broken bonds of the surface's own: 1."}]}, "structure": {"about": "Relaxed in r²SCAN+rVV10, in Cartesian Å, and without its 80 deepest atoms.", "cell": [[11.325, 0.0, 0.0], [0.0, 11.325, 0.0], [0.0, 0.0, 28.0]], "added": ["F 3.78 6.02 11.57", "F 3.76 8.65 11.10"], "others": ["O 9.42 5.62 11.84", "Ti 9.42 4.21 10.67", "Ti 9.42 7.02 10.67", "O 7.94 3.16 10.63", "O 10.91 3.16 10.63", "O 7.95 8.07 10.62", "O 10.90 8.07 10.62", "O 3.77 3.36 10.45", "O 7.49 11.29 10.30", "O 0.04 11.29 10.30", "O 3.76 0.09 10.29", "Ti 3.78 5.14 10.04", "Ti 3.76 9.73 9.71", "Ti 11.32 9.58 9.63", "Ti 7.54 9.58 9.63", "Ti 11.30 1.66 9.63", "Ti 7.55 1.65 9.63", "Ti 3.76 1.79 9.58", "O 9.42 5.61 9.39", "O 1.88 9.43 9.28", "O 5.65 9.43 9.28", "O 1.85 1.83 9.24", "O 5.68 1.83 9.24", "O 9.43 9.71 9.15", "O 9.43 1.55 9.15", "O 5.18 5.54 8.98", "O 2.41 5.55 8.95"]}, "beyond_DFT": {"method": "The RPA is exact exchange and the random-phase approximation's correlation on PBEsol's orbitals, in our DFT code, as single points without spin on the r²SCAN+rVV10 structures, and rSE adds renormalised single excitations. The slabs have one shifted k-point, or 2×2 where that needed a large correction, and 10 Å or more of vacuum, and the response a cutoff of 200 eV, with our DFT code's own corrections for the mesh and that cutoff. A 2×2 mesh moved three such energies by at most 2%, and six with large corrections by 1 to 22% (about 0.02 eV at most). 400 eV moved three on Si(100) by about 1%. These values haven't been checked against measurements.", "k_mesh": "1×1", "reaction": "O(surface) + 2 HF(g) → 2 F(surface) + H₂O(g)", "mean_from_the_starting_surface_eV": {"RPA": -2.76, "RPA+rSE": -2.82}, "doubts": ["rSE may overbind on a metal with an empty d shell: against 13 measured adsorptions on TiO₂ it did so by a mean 29% (0.23 eV), where the plain RPA erred by 8%."]}, "run_times": ["r²SCAN+rVV10 relaxation of the starting surface in our DFT code, with other functionals' single points, 2 runs (108 atoms): 575 to 1,186 s each on 16 vCPUs (AMD EPYC, AMD EPYC 9755).", "r²SCAN+rVV10 relaxations of a gas in our DFT code, with other functionals' single points, 4 runs (2 to 3 atoms): 143 to 1,851 s each on 8 vCPUs (AMD EPYC).", "relaxations with the treatment undone, on the learned potential PET-MAD-S (1.6): 269 s on 16 vCPUs (AMD EPYC 9755).", "HSE06 single points in our DFT code, from r²SCAN+rVV10's states, 2 runs (108 to 109 atoms): 47 to 65 s each on one H100.", "basin hopping on the learned potentials PET-MAD-XS and PET-MAD-S (1.6), 3 runs (109 atoms): 1,207 to 1,488 s each on 16 vCPUs (AMD EPYC, Intel Xeon).", "r²SCAN+rVV10 relaxations of a coverage's candidates in our DFT code, with other functionals' single points, 2 runs (109 atoms): 1,087 to 2,262 s each on 16 vCPUs (AMD EPYC 9755, Intel Xeon 6975P-C).", "relaxations with a learned potential, and not DFT, 3 runs (109 atoms): 1 to 2 s each on one shared H100.", "a look for atoms to remove, on the learned potential PET-MAD-S (1.6): 1 s on 16 vCPUs (AMD EPYC 9755).", "the RPA on PBEsol's orbitals, in our DFT code, 3 runs (3 to 109 atoms): 14 to 60 s each on one H100.", "the RPA on PBEsol's orbitals, in our DFT code (2 atoms): 10 s on one H200."]}